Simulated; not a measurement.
{"formula": "TiNb2AlB8", "space_group": "P6/mmm", "property": "Bader charges", "method": {"name": "r²SCAN, with Bader's analysis of the density", "program": "our DFT code", "known_error": "In our tests on over 100 crystals, our DFT code's and VASP's mean charges of an element differed by 0.01 e in the median, and by about 0.3 e at most, in perchlorates, where our DFT code's match a calculation with all the electrons."}, "notes": ["Sites are numbered by element in the order of the structure's list, and are given only where an element's atoms differ by 0.05 e or more.", "A Bader charge is not an oxidation state: in a salt it's usually smaller, and in an alloy it also counts how the atoms share the space.", "Our own script averages the atoms' charges, and gives any maximum of the density on a bond between two like atoms of a non-metal or metalloid to those atoms.", "Electrons between the atoms, as in an electride, count as an atom's unless the density has a maximum there."], "values": {"mean_charges_e": {"Ti": 1.52, "Nb": 1.37, "Al": 2.35, "B": -0.83}, "charges_of_unlike_sites_e": {"B1": -0.74, "B2": -0.91}, "mean_basin_volumes_Å3": {"Ti": 8.2, "Nb": 11.7, "Al": 4.2, "B": 8.8}}, "structure": {"cell": {"a": 3.032, "c": 13.386}, "sites": [["Ti", "1a", 0, 0, 0], ["Nb", "2e", 0, 0, 0.2445], ["Al", "1b", 0, 0, 0.5], ["B", "4h", "1/3", "2/3", 0.119], ["B", "4h", "1/3", "2/3", 0.3791]], "relaxed_in": "r²SCAN", "starting_structure": "a calculated one, made by putting other elements into a structure from the Materials Project or the Crystallography Open Database and relaxing it with the learned potential PET-OMat"}, "ground_state": {"method": "r²SCAN", "program": "our DFT code", "energy_above_hull_meV_per_atom": 23, "magnetic_order": "none"}, "run_times": {"this_property": ["Our DFT code, r²SCAN single point with Bader charges (12 atoms, 1,024 k-points): 21 s on 4 vCPUs (AMD EPYC)."]}}